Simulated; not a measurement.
{"film": "amorphous InGaZnO₄", "defect": "an oxygen vacancy", "series": "Oxygen vacancies in amorphous InGaZnO₄, from site to site", "method": "Plane-wave PAW DFT in our DFT code, at the one k-point (¼, ¼, ¼) and at the film's own fixed lattice. r²SCAN found the structures, with the middle of a smooth cutoff at 330 eV in the searches and then at 540 eV. HSE06, DD-PBE0 and HISS are single points at those structures, at 510 eV. DD-PBE0 has 1/ε∞ = 0.276 of exact exchange, by the film's calculated ε∞, and HISS is a double range-separated hybrid. An even number of electrons was relaxed without spin, and then tested for a lower magnetic state in r²SCAN, but in the hybrids only at saddles with a narrow gap. \"HSE06, relaxed\" is no single point, but has each structure converged again in HSE06. At each charge DFT relaxed starting structures about the site, and for a full shell that stayed there a learned potential proposed more. The lowest form at the site was taken, which needn't be the lowest in the cell. Where hops were searched, it then settled, step by step, into any lower minimum that it reaches with its electrons kept, either over less than 0.2 eV or, if that minimum is no hop away, by a way no higher than its lowest hop. Values are for the settled form unless they say otherwise. A vacancy lies at that O site of the perfect film which is left over when all O are matched to those by the least movement, so it can move while trapped electrons stay on some of the same metals. An ionised one often settles at another site, and its main level then includes that move. Annealing, which wasn't done, would let an ionised one find lower sites and the glass close up further about it, and so raise its levels. A formation energy has the Fermi level at the conduction edge, counts O from ½O₂ and H from ½H₂ at rest, and has Kumagai and Oba's correction for a charge's images. A level (q/q′) is the Fermi level at which those charges tie. Levels are counted from the same method's conduction edge in the perfect cell, with its atoms at rest, so a negative one is in the gap and a positive one in the band. That edge is at Γ, from a 2×2×2 mesh. Electrons that spread over more than a quarter of the atoms are the band's, and give no value. Atoms' shares and charges, lengths and harmonic wavenumbers are r²SCAN's. A free energy adds the ideal gas and three modes for each atom that comes or goes, and no other change in the film's vibrations or edges. To see whether the glass itself had relaxed, each full shell's form was undone, with any missing O put back in the best of up to 25 holes. A form one hop away wasn't, and may include such a gain. It's the end of one of the lowest few hops, and others may end lower. In, Ga and Zn count as bonded to O within 2.65, 2.35 and 2.5 Å, and to H within 2.45, 2.2 and 2.25. A bond to O is broken or made if it passes that by 0.15 Å on both sides. Coordinates are in Å from the O, the vacant site, the H or the middle of two H.", "film's_making": "The film is modelled by 8 cubic, periodic and stoichiometric cells of 168 atoms, with no surface and no hydrogen of their own. A learned potential cooled each from a melt, at 10 K/ps from 1,900 to 700 K, at no pressure. r²SCAN relaxed the cells to zero pressure, though a cube keeps a shear stress of about 1 GPa, and aged them: it put a vacancy (neutral, and +2) or a proton at each O, or a hydride beside each metal atom, relaxed, undid that and relaxed again, and kept any form that was over 0.04 eV lower with no O–O or metal–metal bond. A wider search can still find lower ones. A sputtered or ALD film isn't made so, and its structure may differ.", "known_errors": "At 34 sites r²SCAN's search was repeated with twice the effort and another seed. Of their 60 forms, 49 kept their energy within 0.05 eV. Seven came out lower, by up to 0.4 eV (about 30% of r²SCAN's gap), and four higher, by up to 0.75. Forms in five compositions were relaxed again in cells eight times as large, in r²SCAN at the lower cutoff and with no new search. Some bare vacancies then gave their electrons to the band, and fell by 0.4 to 1.5 eV (30% of r²SCAN's gap or more), so the small cell can hold forms that a film wouldn't. They were all three neutral ones whose filled level lay within 0.3 eV of the conduction edge, three of 13 from there to 0.7, and seven of nine at +1 within 0.6, but none of 13 deeper forms. With electrons kept at the defect, 39 levels moved by 0.05 eV (root mean square; 4% of that gap), and 81 formation energies by 0.06, but 20 others, in which more than five atoms move over 0.5 Å, by 0.18 (15%). At the same structures, 16 r²SCAN levels differed in VASP by 0.04 eV, and 40 formation energies by 0.07 (root mean squares; 3 and 5% of the gap). From each method's conduction edge, 29 levels lay on average 0.57 eV higher in r²SCAN than in the RPA with G₀W₀'s edge, and 0.40 higher in HSE06 (19 and 14% of G₀W₀'s gap). DD-PBE0's and HISS's differed from the RPA's by 2 and 5% of it (root mean squares), though their gaps are 17% wider. Where the ionised vacancy barely stays at its site, how far it settles depends on the search. ", "lab_check": "We found no measured thermodynamic level or formation energy of this defect in an amorphous film, so those and their trends with composition are unchecked. In crystalline ZnO, each method makes the vacancy deep, with no stable +1 charge, as is observed. Its filled level's depth there was 32% (1.0 eV) less than its absorption peak's energy in HSE06, which misses our bar of 0.8 eV, and 9 to 11% less in DD-PBE0 and HISS. With no bar set, 53 neutral vacancies' filled levels in amorphous InGaZnO₄ were compared with the mean optical depths of states in two sorts of transistor, which were put down to vacancies only by comparison with DFT. On average HSE06's were 17 and 31% too shallow, DD-PBE0's 36 and 13% too deep, and HISS's within 15%. HSE06's gap of amorphous InGaZnO₄ is 21% under measured ones, and DD-PBE0's and HISS's are 8 to 9% over.", "cell": {"atoms": "In24 Ga24 Zn24 O96", "side_Å": 12.84, "film's_density_g/cm³": 5.84}, "site": "cell 5, site 102 (In2GaZn), an O that was chosen at random, apart from its cell's others", "that_O_in_the_perfect_film": {"its_metals_(and_how_many_O_each_has)": "Zn at 1.97 Å (4 O), Ga at 2.01 Å (6 O), In at 2.11 Å (5 O), In at 2.54 Å (5 O)", "Bader_charge_e": -1.3, "electron's_potential_energy_over_the_mean_at_O_eV": 0.4, "atoms_within_3.5_Å_xyz": "O 0.00 0.00 0.00; Zn 1.63 -0.09 -1.10; Ga -0.36 -0.62 1.87; In -0.48 2.04 0.20; In -2.49 -0.29 -0.46; O -0.90 1.18 2.23; O -2.01 -1.39 1.24; O 1.53 -0.45 2.49; O 1.06 -1.29 -2.49; O -2.46 1.74 -0.23; O -0.25 2.39 -1.92; O 3.08 -0.33 0.23; O 0.36 -2.62 1.69; Zn -0.65 -2.22 -2.17; Ga 2.70 0.76 1.68; O 2.17 2.32 0.93; O -2.14 -1.02 -2.46"}, "cell's_gap_eV": {"r²SCAN": 1.36, "HSE06": 2.48, "DD-PBE0": 3.43, "HISS": 3.39, "HSE06, relaxed": 2.52}, "calculated_static_permittivity_in_the_correction": 13.1, "charges": [{"charge": "+2", "starting_structures": "27, of which 2 went to another place or bonding", "has_settled_at_another_O_site": {"its_metals_(and_how_many_O_each_has)": "Ga at 1.87 Å (4 O), Ga at 1.99 Å (6 O), Zn at 2.22 Å (6 O), In at 2.26 Å (6 O)", "Bader_charge_e": -1.33, "electron's_potential_energy_over_the_mean_at_O_eV": 0.07}, "from_the_chosen_site_Å": 2.95, "film's_change": {"furthest_move": "O by 3.04 Å", "move_over_0.5_Å": "3 O and 3 Ga", "bonds_broken": "1 In–O, 3 Ga–O and 2 Zn–O", "bonds_made": "2 In–O, 3 Ga–O and 1 Zn–O"}, "atoms_within_3.5_Å_xyz": "In 1.00 -1.78 -1.12; Zn 1.40 -0.11 1.88; Ga -2.24 -0.28 -0.76; O -1.14 -1.97 -0.79; O 1.76 1.56 0.79; O 1.49 0.12 -2.00; Ga 1.80 1.67 -1.01; O -0.16 -1.39 2.27; O 2.40 -1.28 0.47; O -2.36 1.51 -0.21; Ga -1.30 -2.28 1.18; O -2.64 -0.99 1.08; O -1.66 0.37 -2.50; Zn -1.36 0.10 2.89; O 0.43 2.74 -1.69; O 0.31 1.23 3.06; Zn 0.08 0.34 -3.46", "formation_energy_eV": {"r²SCAN": 2.76, "HSE06": 3.06, "DD-PBE0": 3.92, "HISS": 4.21, "HSE06, relaxed": 3.12}, "of_which_the_images'_correction_in_r²SCAN_eV": 0.31, "formation_energy_at_the_chosen_site,_before_it_settles_eV": {"r²SCAN": 3.61, "HSE06": 3.84, "DD-PBE0": 4.69, "HISS": 4.87, "HSE06, relaxed": 3.91}}, {"charge": "+1", "starting_structures": "3, of which 1 gave electrons to the conduction band", "trapped_electrons": {"of_the_highest_filled_level": "In with 4 O has 23% (and gains 0.40 e), Zn with 3 O has 12% (and gains 0.15 e)", "closest_of_those_metals": "In–Zn at 3.26 Å, against 3.27 in the perfect film"}, "film's_change": {"furthest_move": "Zn by 0.30 Å"}, "trapped_electrons'_Kohn–Sham_level_eV": {"r²SCAN": -0.46, "HSE06": -0.96, "DD-PBE0": -1.79, "HISS": -1.46, "HSE06, relaxed": -1.05}, "formation_energy_eV": {"r²SCAN": 3.81, "HSE06": 3.85, "DD-PBE0": 4.31, "HISS": 4.63, "HSE06, relaxed": 3.89}, "of_which_the_images'_correction_in_r²SCAN_eV": 0.14}, {"charge": "0", "starting_structures": "34, of which 5 gave electrons to the conduction band", "trapped_electrons": {"of_the_highest_filled_level": "In with 4 O has 21% (and gains 0.69 e), Zn with 3 O has 18% (and gains 0.40 e)", "closest_of_those_metals": "In–Zn at 2.67 Å, against 3.27 in the perfect film"}, "film's_change": {"furthest_move": "O by 0.41 Å"}, "atoms_within_3.5_Å_xyz": "In -0.25 1.79 0.00; Zn 1.54 0.10 -1.03; Ga -0.39 -0.67 2.11; O -1.94 -1.30 1.18; O -0.88 1.12 2.24; In -2.69 -0.22 -0.44; O 1.03 -1.23 -2.34; O 1.50 -0.44 2.42; O -2.32 1.75 -0.26; O 3.06 -0.32 0.21; Zn -0.70 -2.21 -2.14; O 0.35 -2.63 1.71; O -0.23 2.54 -2.05; Ga 2.73 0.77 1.67; O -2.19 -0.99 -2.41", "trapped_electrons'_Kohn–Sham_level_eV": {"r²SCAN": -0.54, "HSE06": -1.1, "DD-PBE0": -1.94, "HISS": -1.59, "HSE06, relaxed": -1.2}, "formation_energy_eV": {"r²SCAN": 3.63, "HSE06": 3.4, "DD-PBE0": 3.46, "HISS": 3.84, "HSE06, relaxed": 3.39}, "a_lower_form_one_hop_away": {"hop": "the vacancy moves", "barrier_in_r²SCAN_eV": 1.7, "formation_energy_eV": {"r²SCAN": 3.57, "HSE06": 3.47, "DD-PBE0": 3.54, "HISS": 3.9, "HSE06, relaxed": 3.47}}}], "level_(+2/0)_from_the_conduction_edge_eV": {"r²SCAN": 0.43, "HSE06": 0.17, "DD-PBE0": -0.23, "HISS": -0.19, "HSE06, relaxed": 0.13}, "that_level_with_the_lower_forms_one_hop_away_eV": {"r²SCAN": 0.4, "HSE06": 0.21, "DD-PBE0": -0.19, "HISS": -0.15, "HSE06, relaxed": 0.17}, "stable_charge_at_the_conduction_edge,_before_any_hop": {"r²SCAN": "+2", "HSE06": "+2", "DD-PBE0": "0", "HISS": "0", "HSE06, relaxed": "+2"}, "those_methods_agree_on_it": false, "levels_with_every_charge_at_the_chosen_site_eV": {"(+2/0)": {"r²SCAN": 0.01, "HSE06": -0.22, "DD-PBE0": -0.61, "HISS": -0.52, "HSE06, relaxed": -0.26}, "(+2/+1)": {"r²SCAN": 0.2, "HSE06": 0.01, "DD-PBE0": -0.37, "HISS": -0.25, "HSE06, relaxed": -0.02}, "(+1/0)": {"r²SCAN": -0.18, "HSE06": -0.46, "DD-PBE0": -0.85, "HISS": -0.79, "HSE06, relaxed": -0.49}}, "correlation_energy_U_there,_the_second_electron's_level_less_the_first's_eV": {"r²SCAN": -0.39, "HSE06": -0.46, "DD-PBE0": -0.48, "HISS": -0.54, "HSE06, relaxed": -0.48}, "notes": ["At charge +2, the film doesn't go back once the defect is undone, but in r²SCAN stays 0.13 eV over where it began.", "At charge +1, in r²SCAN, the highest filled level lies over the conduction edge or within 0.6 eV of it, so in a larger cell the band may take its electrons."], "note_on_the_runs": "A run of rough relaxations has up to four, with the time of all and the steps of the longest.", "run_times": ["rough r²SCAN relaxations of a search, in our DFT code, 8 runs (167 to 168 atoms): 52 to 429 s each on 4 vCPUs (AMD EPYC).", "relaxations with a learned potential, and not DFT, 2 runs (167 atoms): 6 s each on one shared H100.", "rough r²SCAN relaxations of a search, in our DFT code, 21 runs (167 to 168 atoms): 43 to 519 s each on 8 vCPUs (AMD EPYC).", "r²SCAN relaxation and single point, in our DFT code, 5 runs (167 to 168 atoms): 206 to 532 s each on 8 vCPUs (AMD EPYC).", "single points in HSE06, DD-PBE0, HISS, with the search for lower states, in our DFT code, 5 runs (167 to 168 atoms): 38 to 92 s each on one H200.", "HSE06 relaxation and single point, in our DFT code, 5 runs (167 to 168 atoms): 19 to 42 s each on one H200.", "the molecule O₂ in each method, in our DFT code (2 atoms): 231 s on 8 vCPUs (AMD EPYC).", "r²SCAN force constants by finite differences, in our DFT code (168 atoms): 234 s on 8 vCPUs (AMD EPYC).", "r²SCAN relaxation and single point, in our DFT code (168 atoms): 12 s on one H200.", "single points in r²SCAN, HSE06, DD-PBE0, HISS, with the search for lower states, in our DFT code (168 atoms): 130 s on one H100.", "single points in HSE06, with the search for lower states, in our DFT code (168 atoms): 35 s on one H200."]}